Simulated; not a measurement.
{"material": "amorphous Si₀.₉Ho₀.₁O₁.₉₅ on GaN", "family": "amorphous insulators on GaN and silicon carbide", "design": {"channel": "GaN", "host": "Si", "guest": "Ho", "share": 0.1, "nitrogen": 0}, "what": "band alignment of amorphous Si₀.₉Ho₀.₁O₁.₉₅ on GaN(0001)", "method": "The line-up is the mean of 10 stacks in r²SCAN, and the insulator's edges are the median of 6 vibrating cells in dielectric-dependent PBE0. All were quenched with the learned potential PET-MAD. The channel's edges are HSE06's, with spin–orbit coupling. The code is our DFT code, but for the channel's lattice and spin–orbit shift and the permittivity, which are VASP's. The interfaces are abrupt, with no interlayer. A stack has a gap if r²SCAN gives it over 0.3 eV at its one k-point. The others are averaged in, and the barriers are unsound if they are the majority. The optical permittivity is from r²SCAN in VASP.", "check_against_measurements": {"summary": "Barriers for holes were compared with 18 photoemission values from three groups, mostly of simple oxides on GaN. A change of insulator within one group's values was 0.63 eV off, against 1.03 eV for predicting no change, but among the metal oxides alone it was hardly better than predicting no change. Barriers for electrons failed the same check (1.6 eV off, no better than no change), and oxynitrides, the interface's own dipole and the other properties are unchecked.", "properties": {"barrier for holes": {"bar": "missed, with an error in a change of 0.63 eV, where 0.5 was allowed and predicting no change gives 1.03", "least_change_taken_as_resolved": "0.65 eV"}}, "failed": {"barrier for electrons": "an error in a change of 1.63 eV, against a bar of 0.50 and 1.60 for predicting no change"}}, "known_limit": "Against 12 measured cases on GaN and SiC, ten of this method's conduction edges were within about 0.8 eV, as often high as low. MgO's was about 3 eV too low, and that of an oxide of Al and Ti 1.5 eV too high. So a change in the barrier for electrons between insulators was no better than predicting none. Where our DFT code holds a lanthanide's 4f shell in the core, it uses pslibrary's PAW files with an added f projector. That projector was set by agreement with VASP, so a repeat in VASP isn't wholly independent.", "caveats": ["The learned potential treated Ho as Y. DFT has Ho with its 4f shell in the core, so the edges leave out any 4f levels.", "By our own rule, a cell is partly crystallised if its cations' strongest Bragg peak is over half a perfect crystal's. Glassy ones have 0.15 to 0.4 of it, and some lie between.", "The hybrid's gaps of these glasses can miss those of real films by about 2 eV either way. Silica's is 9.9 eV against a measured 8.9 (Afanas'ev and Stesmans, 2000), and MgO's barriers on GaN are 2.3 eV for holes and 0.1 for electrons, against a measured 1.2 and 2.8 (Supardan and colleagues, 2019)."], "against_photoemission": "This very pair wasn't compared. In the check's SiO₂ on GaN, the barrier for holes is within 0.1 eV of the median of 2 series of measurements (whose values span 1.2 eV). This design may miss by another amount.", "percent_of_stacks_with_a_gap": 100.0, "channel_gap_ev": 3.154, "values": {"electron_barrier_ev": 3.545, "hole_barrier_ev": 2.001, "insulator_gap_ev": 8.7, "density_g_cm3": 2.855, "optical_permittivity": 2.302}, "standard_errors_of_sampling": {"electron_barrier_ev": 0.195, "hole_barrier_ev": 0.206, "insulator_gap_ev": 0.098, "density_g_cm3": 0.047, "optical_permittivity": 0.026}, "partly_crystallised_but_counted_with_the_rest": {"stacks": "0 of 10", "cells_of_the_glass": "0 of 6"}, "definitions": "The barrier for holes is the channel's valence edge less the insulator's, and that for electrons is the insulator's conduction edge less the channel's. By our own rule, the glass's valence edge passes over one filled level for every 20 anions, which in oxides usually puts it 0.2 to 0.7 eV under the highest, and with nitrogen can put it further. Its conduction edge passes over up to as many empty levels that are spread over fewer than ten atoms.", "run_times": ["r²SCAN and HSE06 on the channel's crystal in our DFT code (4 atoms): 11 s on 16 vCPUs (Intel Xeon).", "melt, quench and vibrations of the glass with PET-MAD, 6 runs (115 atoms): 1,109 to 2,383 s each on 4 vCPUs (AMD EPYC, Intel Xeon).", "r²SCAN relaxation of the glass in our DFT code, 6 runs (115 atoms): 134 to 605 s each on 16 vCPUs (AMD EPYC, Intel Xeon).", "levels of the glass in our DFT code, once with HSE06 and twice with dielectric-dependent PBE0, 6 runs (115 atoms): 195 to 886 s each on 16 vCPUs (AMD EPYC, Intel Xeon).", "melt and quench of the insulator on the channel with PET-MAD, 10 runs (295 atoms): 1,285 to 1,988 s each on 16 vCPUs (AMD EPYC, Intel Xeon).", "r²SCAN relaxation of the stack in our DFT code, 10 runs (385 atoms): 460 to 963 s each on 16 vCPUs (AMD EPYC, Intel Xeon)."]}